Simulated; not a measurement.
{"formula": "LiCuP3O9", "space_group": "P-1", "property": "magnetic ground state among collinear orders", "method": {"name": "r²SCAN+U (U = 3 eV on Cu)", "program": "dft", "known_error": "It can choose the wrong order, or give one to a crystal that really has none, and on three antiferromagnets of divalent Cu in our tests, r²SCAN with a U made the strongest coupling 1.3 to 1.9 times the measured one. Its competing phases and elements may have used any of our builds. Put on one zero, their energies agreed within 0.13 meV per atom in nine of ten, but about one magnetic run in fifty ended in another state."}, "notes": ["The moments are spins alone, and a site's is that within a sphere whose radius is about 0.4 of its atom's shortest bond.", "A label such as Cu1 counts that element's sites, in the structure's order.", "A real form can lie above another if it is made at high pressure or temperature. DFT can also misrank two forms, as r²SCAN puts rutile above anatase, and hcp Co above bcc.", "In our tests on ten oxides and oxychlorides of divalent Cu, the gap in r²SCAN with a U missed measured ones by 0.4 eV on average, and was from 1.0 too narrow to 0.4 too wide."], "caution": "Some of these results are doubtful; see the notes after them.", "values": {"magnetic_order": "ferromagnetic", "kind_of_order_is_decided_in_this_method": false, "net_moment_μB_per_formula_unit": 1.0, "magnetisation_T": 0.069, "site_moments_μB": {"Cu1": 0.79, "Cu2": 0.79, "O2": 0.04, "O7": 0.03, "O8": 0.03, "O9": 0.04, "O13": 0.04, "O15": 0.04, "O16": 0.04, "O17": 0.03}, "list_of_orders": [{"order": "spins opposed in none of the Cu1–Cu2 pairs at 3.48 Å, all of the Cu2–Cu2 pairs at 5.08 Å, all of the Cu1–Cu1 pairs at 5.17 Å and all of the Cu2–Cu2 pairs at 6.78 Å", "energy_meV_per_magnetic_atom": -0.2}, {"order": "spins opposed in none of the Cu1–Cu2 pairs at 3.48 Å, none of the Cu2–Cu2 pairs at 5.08 Å, all of the Cu1–Cu1 pairs at 5.17 Å and all of the Cu2–Cu2 pairs at 6.78 Å", "energy_meV_per_magnetic_atom": -0.2}, {"order": "spins opposed in none of the Cu1–Cu2 pairs at 3.48 Å, all of the Cu2–Cu2 pairs at 5.08 Å, all of the Cu1–Cu1 pairs at 5.17 Å and none of the Cu2–Cu2 pairs at 6.78 Å", "energy_meV_per_magnetic_atom": -0.1}, {"order": "spins opposed in all of the Cu1–Cu2 pairs at 3.48 Å, all of the Cu2–Cu2 pairs at 5.08 Å, all of the Cu1–Cu1 pairs at 5.17 Å and none of the Cu2–Cu2 pairs at 6.78 Å", "energy_meV_per_magnetic_atom": -0.1}, {"order": "parallel spins", "energy_meV_per_magnetic_atom": 0}]}, "structure": {"cell": {"a": 9.385, "b": 9.445, "c": 9.493, "alpha": 106.59, "beta": 106.33, "gamma": 111.8}, "sites": [["Li", "2i", 0.1398, 0.3393, 0.1824], ["Li", "2i", 0.1522, 0.5679, 1.0019], ["Cu", "2i", 0.2416, 0.7312, 0.7834], ["Cu", "2i", 0.3987, 0.2072, 0.2846], ["P", "2i", 0.017, 0.6466, 0.3992], ["P", "2i", 0.0777, 0.835, 0.2045], ["P", "2i", 0.1842, 0.0697, 0.9103], ["P", "2i", 0.3123, 0.4164, 0.5769], ["P", "2i", 0.4522, 0.7153, 0.3451], ["P", "2i", 0.4912, 0.104, 0.8526], ["O", "2i", 0.0062, 0.6747, 0.0554], ["O", "2i", 0.0579, 0.5167, 0.7511], ["O", "2i", 0.0658, 0.1129, 0.7928], ["O", "2i", 0.1115, 0.8007, 0.3633], ["O", "2i", 0.1089, 0.8841, 0.8569], ["O", "2i", 0.1317, 0.3226, 0.5777], ["O", "2i", 0.1381, 0.67, 0.5532], ["O", "2i", 0.2364, 0.9819, 0.2404], ["O", "2i", 0.2346, 0.186, 0.0832], ["O", "2i", 0.2887, 0.5748, 0.2058], ["O", "2i", 0.2909, 0.3722, 0.4062], ["O", "2i", 0.3448, 0.1412, 0.8717], ["O", "2i", 0.342, 0.7569, 0.007], ["O", "2i", 0.3938, 0.3199, 0.6538], ["O", "2i", 0.4056, 0.5988, 0.7], ["O", "2i", 0.4585, 0.7704, 0.5104], ["O", "2i", 0.4488, 0.9267, 0.8256], ["O", "2i", 0.4877, 0.121, 0.6912]], "relaxed_in": "r²SCAN+U (U = 3 eV on Cu)", "starting_structure": "a measured one from the Crystallography Open Database"}, "ground_state": {"method": "r²SCAN+U", "program": "dft", "energy_above_hull_meV_per_atom": 11}, "notes_on_the_results": {"notes": ["By their coarse meshes of k-points, the list's energies can be several meV off.", "The lowest orders that were compared lie within 1 meV per magnetic atom of each other, so in this method the crystal would order only below about 10 K, if at all, unless other pairs of spins couple more strongly.", "The crystal lies 11 meV per atom above another structure of this formula, a measured one (COD 2107407) in space group P2_12_12_1.", "The magnetic order is undecided, since the lowest states are too close to rank with confidence. One of them has opposed spins and no net moment, and the values are for another.", "No state is clearly lower than this one, of those found from 35 collinear starts. The list's distances and energies, per Cu, are from rougher runs with fewer k-points, on the structure relaxed from parallel spins. With the full k-points, and relaxed only where that promised a gain, the best other state lies 0.2 meV per Cu lower. That is so slight that parallel spins are shown by convention. The gap depends on the order: in r²SCAN+U and on the same k-points, another state, with opposed spins and no net moment, has a gap that is 0.08 eV wider. The list leaves out further states, from −0.1 up.", "The electrons with a U may settle in several states, and this is the lowest that a search found in this cell."]}}